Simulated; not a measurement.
{"formula": "RbTi2Cl6", "space_group": "C2/m", "property": "effective masses", "method": {"name": "r²SCAN+U+rVV10 without spin–orbit coupling or phonons, as the bare bands' conductivity masses, averaged over each edge's carriers at 300 K", "program": "The DFT code and BoltzTraP2 26.3.1"}, "notes": ["A carrier's mass is the harmonic mean over directions.", "The distance to the next band is the least at one k-point, among the states within 0.1 eV of the edge.", "A density-of-states mass is that of one band with both spins which would hold as many carriers.", "The moments are held in their order, which a real crystal may have lost at 300 K. Another order, even of nearly the same energy, can halve or double a heavy mass.", "Values are capped at 50 mₑ. A heavier mass is only rough, and the interpolation's noise can make it far too light.", "These masses can depend strongly on the U, and with the same U two codes differed by a quarter in one of our tests. Real carriers in such a crystal may hop as small polarons, which are left out.", "Coordinates of k are in the reciprocal axes of the conventional cell.", "The remaining notes are on the crystal's structure and ground state.", "In our tests on five chlorides and bromides, the gap in r²SCAN with a U was up to 1.5 eV too narrow.", "r²SCAN+U+rVV10 can choose the wrong magnetic order, or give one to a crystal that really has none.", "A U can give moments to a compound with one d electron that really has none, as it does the metal SrVO₃, and VO₂, whose ions really pair.", "With a U, an order of the d orbitals can distort a crystal far more than it really does."], "caution": "Some of these results are doubtful; see the notes after them.", "values": {"electron_mass_mₑ": 5.3, "electron_masses_by_direction_mₑ": {"along b": 3.4, "along a": 3.8, "along c": "over 50"}, "electron_density_of_states_mass_mₑ": 3.6, "effective_density_of_conduction_states_at_300_K_per_cm3": 1.7e+20, "conduction_bottom_at": "zone-boundary point k = (0, 0, 0.5)", "distance_to_the_next_conduction_band_of_its_spin_eV": 0.76, "distance_to_the_conduction_bottom_of_the_other_spin_eV": 1.55, "hole_mass_mₑ": 6.3, "hole_masses_by_direction_mₑ": {"along b": 3.2, "at 4° from a": 6.9, "at 4° from the normal to the ab plane": "over 50"}, "hole_density_of_states_mass_mₑ": 9.1, "effective_density_of_valence_states_at_300_K_per_cm3": 6.9e+20, "valence_top_at": "zone-boundary point k = (0.5, 0.5, 0)", "distance_to_the_next_valence_band_of_its_spin_eV": 0.42, "distance_to_the_valence_top_of_the_other_spin_eV": 2.82}, "structure": {"cell": {"a": 6.388, "b": 10.772, "c": 7.497, "beta": 90.92}, "sites": [["Rb", "2a", 0, 0, 0], ["Ti", "4h", 0, 0.3411, 0.5], ["Cl", "4i", 0.3693, 0, 0.7056], ["Cl", "8j", 0.1705, 0.1756, 0.3173]], "relaxed_in": "r²SCAN+U+rVV10 (U = 1.4 eV on Ti)", "starting_structure": "a calculated one from the Alexandria database"}, "ground_state": {"method": "r²SCAN+U+rVV10", "program": "dft", "energy_above_hull_meV_per_atom": 20, "magnetic_order": "ferromagnetic", "kind_of_order_is_decided_in_this_method": false}, "notes_on_the_results": {"notes": ["Electrons, whose edge lies at the zone-boundary point k = (0, 0, 0.5): 3.38 mₑ along b, 3.80 along a and 220 along c, with a harmonic mean of 5.32. Their density-of-states mass, that of one band with both spins which would hold as many carriers as all their valleys do, is 3.63 mₑ. At the edge's own wavevector, the next band of its spin lies 1.04 eV higher. Among the states within 0.1 eV of the edge, that vertical distance falls to about 0.76 eV. The other spin's edge lies about 1.55 eV higher.", "The valence band comes within 0.02 eV of its top at the zone-boundary point k = (0, 0, 0.5) too.", "Holes, whose edge lies at the zone-boundary point k = (0.5, 0.5, 0): 3.18 mₑ along b, 6.87 at 4° from a and 69 at 4° from the normal to the ab plane, with a harmonic mean of 6.32. Their band comes within 0.02 eV of that edge at the zone-boundary point k = (0, 0, 0.5), where the gap counts as direct. Their density-of-states mass, that of one band with both spins which would hold as many carriers as all their valleys do, is 9.15 mₑ. At the edge's own wavevector, the next band of its spin lies 0.68 eV lower. Among the states within 0.1 eV of the edge, that vertical distance falls to about 0.42 eV. The other spin's edge lies about 2.82 eV lower.", "The gap of these bands, 0.57 eV, is well under HSE06's, 0.99, but HSE06 can overstate the gaps of such compounds, so either may be the nearer.", "The real crystal may be a metal, without these band edges.", "The remaining notes are on the crystal's structure and ground state.", "The crystal's relaxation began in space group P-31m with 9 atoms in the primitive cell, and didn't keep that symmetry.", "The magnetic order is undecided, since the lowest states are too close to rank with confidence."], "on_the_method": {"known_error": "We have no test on magnets or on bands as narrow as its electrons' and holes', whose masses depend strongly on the functional and the U, and whose real carriers often hop as small polarons."}}, "run_times": {"this_property": ["r²SCAN+U+rVV10 single point with band energies, 5 runs (9 atoms, 192 k-points, spin-polarised): from 14 s to 33 s (both of those: bands at 320 k-points) on 16 vCPUs, summing to 2.2 min.", "BoltzTraP2, band interpolation and Boltzmann transport (9 atoms, 3 bands, 580 irreducible k-points): 5 s on 4 vCPUs (AMD EPYC).", "Together these used 36 vCPU-minutes."]}}